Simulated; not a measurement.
{"formula": "C18H10F12I2N2", "space_group": "P-1", "property": "spin–orbit splittings at the band edges", "method": {"name": "r²SCAN with spin–orbit coupling", "program": "dft", "known_error": "In our tests on 11 semiconductors with no atom heavier than tellurium, r²SCAN's split-off energies were typically 5% under the measured ones (in Carrier and Wei, arXiv:cond-mat/0403409), while its gaps are usually too narrow, and its spin splittings have had only one test against measurement (Sakano et al., arXiv:1205.3005)."}, "notes": ["The bands, and so the gap, were made self-consistent with spin–orbit coupling, with no atom moved.", "The crystal has an inversion, which with time reversal keeps every level twofold, so no band's spins are split.", "Coordinates of k are in the reciprocal axes of the conventional cell.", "The remaining notes are on the crystal's structure and ground state.", "In a crystal of molecules, the gap in r²SCAN+rVV10 was typically 35 to 45% narrower than by G₀W₀ in our tests."], "structure": {"cell": {"a": 5.016, "b": 8.585, "c": 11.926, "alpha": 90.11, "beta": 96.96, "gamma": 90.35}, "sites": [["C", "2i", 0.0006, 0.1931, 0.2019], ["C", "2i", 0.0642, 0.2536, 0.9835], ["C", "2i", 0.1239, 0.6705, 0.9605], ["C", "2i", 0.19, 0.1093, 0.1523], ["C", "2i", 0.2274, 0.1395, 0.0398], ["C", "2i", 0.3628, 0.6734, 0.3573], ["C", "2i", 0.4122, 0.9271, 0.481], ["C", "2i", 0.4212, 0.0591, 0.9796], ["C", "2i", 0.449, 0.1949, 0.5901], ["H", "2i", -0.0271, 0.1746, 0.2897], ["H", "2i", 0.0835, 0.2825, 0.8965], ["H", "2i", 0.2542, 0.583, 0.0035], ["H", "2i", 0.3086, 0.0234, 0.2018], ["H", "2i", 0.4335, 0.1012, 0.8945], ["N", "2i", 0.1551, 0.6987, 0.8529], ["I", "2i", 0.4254, 0.4963, 0.7368], ["F", "2i", 0.1657, 0.7406, 0.2859], ["F", "2i", 0.1859, 0.978, 0.4196], ["F", "2i", 0.2479, 0.6022, 0.4397], ["F", "2i", 0.2452, 0.2586, 0.5224], ["F", "2i", 0.3471, 0.8537, 0.5736], ["F", "2i", 0.3492, 0.12, 0.676]], "relaxed_in": "r²SCAN+rVV10", "starting_structure": "a measured one from the Crystallography Open Database"}, "values": {"r²SCAN_gap_without_the_coupling_eV": 2.84, "r²SCAN_gap_with_the_coupling_eV": 2.84, "valence_top_at": "near k = (−0.49, 0.5, 0.45)", "conduction_bottom_at": "near k = (−0.49, 0.5, 0.45)", "valence_spin_splitting_meV": 0, "valence_spin_splitting_coefficient_α_eV_Å": 0, "conduction_spin_splitting_meV": 0, "conduction_spin_splitting_coefficient_α_eV_Å": 0}, "ground_state": {"method": "r²SCAN+rVV10", "program": "dft", "energy_above_hull_meV_per_atom": 317, "magnetic_order": "none"}, "notes_on_the_results": {"notes": ["Without the coupling, neither edge is a threefold level that lies clear of the other bands, so no split-off energy is given.", "The remaining notes are on the crystal's structure and ground state.", "Its volume ends 9% smaller than in the measured structure from which it began. The calculation leaves out thermal and zero-point expansion."]}, "run_times": {"this_property": ["r²SCAN single point, 2 runs (44 atoms): 5 s (20 k-points) and 83 s (96 k-points) on 16 vCPUs.", "r²SCAN single point with band energies, 3 runs (44 atoms, 20 k-points): from 9 s (bands at 62 k-points) to 77 s (bands at 109 k-points) on 16 vCPUs, summing to 1.7 min.", "r²SCAN+SOC single point with band energies (44 atoms, 20 k-points, with a search for the band edges over many further k-points): 29 s on 16 vCPUs (AMD EPYC).", "Together these used 58 vCPU-minutes."]}}